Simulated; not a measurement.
{"material": "amorphous SiO₂/largely crystalline HfO₂ with an oxide layer of 75% Ho and 25% Ge", "family": "dipole layers between amorphous silica and largely crystalline hafnia", "design": {"dopant": "Ho", "codopant": "Ge", "share": 25}, "added_cations_1e14_per_cm2": {"Ge": 1.81, "Ho": 5.44}, "method": "Learned potentials made this structure. NEP89 quenched the two films, and PET-MAD relaxed them, and then, with every mass set to 25 u, melted the middle of the stack at 5000 K, held it at 3200 K for 4.5 ps, cooled it to 1400 K in 9 ps and then to 100 K, and relaxed it. r²SCAN in our DFT code at 500 eV (PAW, Γ point, dipole correction) then relaxed it for up to 12 steps, towards 0.12 eV/Å. Atoms tagged 0 stayed where the potentials put them, and those tagged 2 moved as one body. The undoped stacks' and crystalline oxides' values were calculated beforehand in our DFT code, with the same PAW files. A threshold shift is the vacuum step of a blank, which is the same stack with a layer of HfO₂, less this stack's. The learned potential is poor for open 4f shells, so it melted Y in place of Ho, and only the DFT relaxation tells the two apart. There Ho is trivalent, with its 4f electrons held in the core, so their levels are left out of the gap.", "check_against_measurements": "This method missed its check: for six elements, differences between mean shifts were 0.32 V off, where 0.25 was allowed and predicting no change gives 0.44. That supports a large change's direction, and not its size. The other quantities are unchecked. No measured shift was compared for Ge. No measured shift was compared for Ho.", "limits": "There is no silicon channel, gate metal or fixed charge, and the layer was put at the interface by hand. The potentials have no explicit long-range electrostatics. PET-MAD's energies favour large dipoles more than r²SCAN's do, so it probably exaggerates differences between layers. The slab's free faces can set its gap. The melt's height is fixed by an assumed volume for each oxide, which the added thickness mostly repeats.", "note": "This is one small glass. Its step scatters from glass to glass by 0.6 to 1.2 V, depending on the layer, so only the mean of many is a prediction. A state's shares are as our DFT code divides it among the atoms, and another division would give other shares.", "caution": "Some of these results are doubtful; see the notes after them.", "zero_of_the_shifts": "The blank only adds HfO₂ to HfO₂, which should shift nothing, yet its vacuum step lies 0.26 ± 0.05 V from that of the stack with no layer, for an unknown cause. So the zero of these shifts is unsure by about that much, and those from the blank were mostly more negative than the measured ones.", "threshold_shift_of_all_cells_V": {"mean": -0.332, "standard_error": 0.077, "cells": 127, "mean_from_the_stack_with_no_layer": -0.067}, "r2SCAN": {"vacuum_step_hafnia_less_silica_eV": -0.753, "slab_gap_eV": 4.533, "highest_filled_state_shares": {"O": 0.95, "Si": 0.0, "Hf": 0.05, "Ge": 0.0, "Ho": 0.0}, "lowest_empty_state_shares": {"O": 0.46, "Si": 0.01, "Hf": 0.46, "Ge": 0.03, "Ho": 0.03}, "threshold_shift_V": -0.675, "largest_force_left_eV_per_angstrom": 0.079, "dopants": {"Ge": {"effective_coordination_number": 4.23, "oxygen_bond_angstrom": 1.78, "share_of_its_oxygens_on_Si": 0.12, "share_of_its_oxygens_on_Hf": 0.5}, "Ho": {"effective_coordination_number": 5.18, "oxygen_bond_angstrom": 2.234, "share_of_its_oxygens_on_Si": 0.43, "share_of_its_oxygens_on_Hf": 0.43}}, "Si_O_Si_bridges": 44, "oxygens_on_one_Si": 8, "O_O_bonds": 0}, "structure_from_the_learned_potentials": {"cell_angstrom": [10.5, 10.5, 29.0], "elements": "O Si Si Si O O O Si O O O Si Si O Si O Si Si Si O Si O O Si O O O Si Si O O O O O Si O O Si O O Si O O O O Si O O Si O O O O Si O Si O O O Si Si O O Si O O O O O O O O O O O O O O O Hf O O O Hf O O O Hf O O Hf O Hf O O O O Hf O O O Hf O O Hf O O Hf Hf Hf O O O Hf O Hf O O O O O Hf Hf Hf Hf O O O Hf Hf O O Hf O O O Hf Hf Hf O Hf O O O O O O Ge Ho Ho O O O O Ho O Ge Ho O O O O Ho Ho O", "tags": "001111000001101110010001101001100011101001111100110101001111100011011110122121111112121212212111211222211221211221212212121221111222122211212221111111111111111111111", "positions_angstrom": [[3.377, 3.662, 6.062], [4.443, 4.417, 7.046], [7.238, 6.687, 9.209], [4.228, 1.882, 11.95], [10.079, 8.061, 12.323], [1.38, 6.304, 12.07], [4.053, 10.207, 8.51], [3.452, 9.07, 7.507], [10.32, 10.194, 5.875], [0.429, 7.787, 7.158], [9.6, 4.135, 7.373], [3.643, 8.668, 12.238], [4.919, 10.002, 9.914], [0.727, 4.237, 5.418], [6.088, 1.56, 14.496], [9.717, 0.328, 13.235], [0.872, 7.822, 11.478], [1.226, 7.245, 8.507], [0.24, 4.218, 8.492], [3.043, 4.585, 13.216], [5.361, 7.169, 6.99], [0.87, 9.965, 8.33], [9.397, 2.346, 5.384], [7.886, 9.494, 10.039], [0.743, 1.213, 10.237], [4.699, 8.564, 6.603], [8.504, 2.009, 11.569], [9.644, 3.925, 5.786], [10.428, 0.563, 9.005], [4.552, 8.728, 10.876], [9.064, 10.414, 9.483], [4.219, 6.012, 6.923], [7.773, 5.666, 8.017], [6.551, 6.678, 5.998], [1.462, 2.308, 11.151], [4.585, 3.181, 11.058], [9.928, 3.739, 9.855], [0.819, 9.331, 6.83], [4.833, 2.042, 13.455], [2.749, 7.837, 8.345], [1.814, 3.294, 6.264], [8.178, 7.96, 9.598], [3.734, 7.11, 12.876], [3.909, 9.515, 13.548], [5.934, 4.816, 12.803], [2.956, 5.829, 12.211], [6.019, 4.172, 6.653], [0.948, 5.666, 8.603], [8.322, 0.622, 12.485], [4.69, 0.698, 10.987], [9.992, 1.498, 7.752], [7.647, 6.63, 13.348], [1.41, 1.772, 5.854], [3.654, 4.074, 10.096], [2.364, 9.515, 6.379], [7.235, 5.285, 6.508], [2.106, 8.839, 11.729], [2.161, 3.444, 10.266], [0.613, 7.77, 9.896], [9.382, 3.371, 11.364], [7.199, 5.545, 12.203], [4.112, 3.984, 8.57], [5.928, 7.349, 8.518], [10.37, 1.303, 6.17], [6.944, 5.958, 10.628], [0.339, 3.034, 12.113], [1.483, 3.366, 7.862], [7.852, 9.848, 11.612], [6.457, 9.968, 9.439], [8.638, 4.638, 12.048], [3.55, 5.568, 10.715], [8.346, 4.826, 5.391], [0.299, 1.843, 15.232], [3.524, 5.412, 21.798], [0.022, 0.161, 21.795], [8.788, 1.448, 19.947], [7.022, 7.94, 21.608], [6.816, 4.629, 18.766], [3.018, 9.305, 17.281], [3.354, 7.914, 19.471], [4.947, 9.207, 19.257], [1.787, 1.5, 19.947], [1.764, 9.278, 19.702], [0.024, 3.938, 23.184], [9.235, 7.745, 15.461], [8.772, 2.645, 23.555], [8.958, 4.019, 19.761], [1.773, 1.275, 22.078], [5.397, 1.849, 19.911], [5.272, 7.897, 23.563], [3.524, 3.937, 23.18], [5.294, 8.613, 16.119], [5.275, 1.274, 22.078], [1.846, 3.946, 19.095], [1.653, 6.765, 20.0], [3.31, 6.541, 17.95], [3.522, 2.686, 21.594], [8.796, 0.309, 18.054], [4.364, 3.977, 18.234], [1.777, 5.085, 23.614], [3.523, 0.159, 21.792], [8.773, 6.53, 22.095], [1.772, 2.644, 23.548], [8.099, 5.293, 16.383], [1.669, 5.261, 17.474], [8.773, 10.341, 23.612], [0.024, 5.414, 21.802], [6.902, 8.41, 19.469], [0.022, 9.194, 23.19], [1.764, 0.159, 18.286], [5.189, 6.756, 19.894], [5.273, 2.643, 23.55], [0.016, 2.69, 21.597], [8.679, 5.495, 18.325], [5.274, 5.084, 23.613], [10.484, 8.039, 19.537], [0.014, 7.941, 21.609], [8.77, 7.898, 23.57], [0.135, 1.371, 18.013], [7.022, 2.688, 21.595], [2.462, 4.262, 16.018], [8.772, 1.278, 22.08], [7.22, 2.799, 19.48], [5.275, 6.526, 22.091], [7.024, 3.937, 23.183], [8.795, 9.282, 19.533], [6.917, 9.998, 18.052], [0.895, 9.455, 15.229], [5.01, 10.196, 17.341], [3.523, 9.193, 23.187], [7.025, 5.413, 21.8], [1.774, 10.34, 23.609], [0.095, 2.896, 19.379], [5.272, 10.34, 23.61], [1.77, 7.898, 23.562], [8.775, 5.086, 23.616], [5.248, 5.695, 18.033], [3.56, 2.64, 19.4], [7.023, 9.192, 23.189], [3.515, 1.177, 17.997], [1.773, 6.527, 22.092], [7.024, 0.16, 21.795], [3.521, 7.938, 21.606], [8.809, 6.784, 19.964], [10.169, 4.484, 14.528], [10.436, 6.782, 17.847], [10.269, 4.172, 17.612], [10.198, 0.238, 14.929], [4.91, 4.31, 14.553], [7.053, 7.222, 15.665], [1.471, 6.951, 15.814], [5.417, 0.84, 15.741], [5.31, 5.85, 15.98], [7.054, 7.124, 17.946], [9.805, 6.462, 13.722], [2.586, 1.776, 12.203], [0.198, 8.081, 16.357], [8.824, 3.302, 15.894], [7.88, 2.156, 17.683], [8.84, 0.14, 16.009], [6.712, 2.983, 14.96], [0.101, 9.286, 17.719], [1.415, 3.41, 14.313], [3.285, 8.317, 15.305], [7.136, 0.774, 13.568]]}, "structure_after_r2SCAN": {"cell_angstrom": [10.5, 10.5, 29.0], "elements": "O Si Si Si O O O Si O O O Si Si O Si O Si Si Si O Si O O Si O O O Si Si O O O O O Si O O Si O O Si O O O O Si O O Si O O O O Si O Si O O O Si Si O O Si O O O O O O O O O O O O O O O Hf O O O Hf O O O Hf O O Hf O Hf O O O O Hf O O O Hf O O Hf O O Hf Hf Hf O O O Hf O Hf O O O O O Hf Hf Hf Hf O O O Hf Hf O O Hf O O O Hf Hf Hf O Hf O O O O O O Ge Ho Ho O O O O Ho O Ge Ho O O O O Ho Ho O", "tags": "001111000001101110010001101001100011101001111100110101001111100011011110122121111112121212212111211222211221211221212212121221111222122211212221111111111111111111111", "positions_angstrom": [[3.377, 3.662, 6.062], [4.443, 4.417, 7.046], [7.251, 6.699, 9.186], [4.27, 1.927, 11.9], [10.194, 8.197, 12.274], [1.456, 6.392, 12.023], [4.053, 10.207, 8.51], [3.452, 9.07, 7.507], [10.32, 10.194, 5.875], [0.429, 7.787, 7.158], [9.6, 4.135, 7.373], [3.785, 8.677, 12.251], [4.955, 10.021, 9.89], [0.727, 4.237, 5.418], [6.226, 1.753, 14.374], [9.806, 0.351, 12.972], [0.992, 7.933, 11.451], [1.226, 7.245, 8.507], [0.24, 4.218, 8.492], [3.116, 4.585, 13.075], [5.361, 7.169, 6.99], [0.87, 9.965, 8.33], [9.397, 2.346, 5.384], [7.872, 9.509, 10.006], [0.778, 1.23, 10.204], [4.699, 8.564, 6.603], [8.498, 2.041, 11.438], [9.644, 3.925, 5.786], [10.428, 0.563, 9.005], [4.684, 8.748, 10.874], [9.08, 10.422, 9.512], [4.219, 6.012, 6.923], [7.773, 5.666, 8.017], [6.551, 6.678, 5.998], [1.483, 2.321, 11.134], [4.615, 3.218, 11.006], [9.924, 3.775, 9.839], [0.819, 9.331, 6.83], [4.922, 2.114, 13.371], [2.749, 7.837, 8.345], [1.814, 3.294, 6.264], [8.179, 7.98, 9.57], [3.848, 7.098, 12.821], [4.139, 9.444, 13.584], [5.926, 4.913, 12.742], [3.017, 5.873, 12.142], [6.019, 4.172, 6.653], [0.948, 5.666, 8.603], [8.36, 0.661, 12.358], [4.712, 0.729, 10.945], [9.992, 1.498, 7.752], [7.742, 6.71, 13.207], [1.41, 1.772, 5.854], [3.655, 4.108, 10.081], [2.364, 9.515, 6.379], [7.235, 5.285, 6.508], [2.264, 8.9, 11.696], [2.162, 3.482, 10.265], [0.659, 7.816, 9.888], [9.4, 3.385, 11.332], [7.222, 5.577, 12.157], [4.112, 3.984, 8.57], [5.928, 7.349, 8.518], [10.37, 1.303, 6.17], [6.996, 5.94, 10.579], [0.348, 3.038, 12.08], [1.483, 3.366, 7.862], [7.764, 9.879, 11.575], [6.476, 10.009, 9.353], [8.659, 4.635, 12.058], [3.566, 5.624, 10.628], [8.346, 4.826, 5.391], [0.203, 1.956, 14.949], [3.843, 5.564, 21.452], [0.342, 0.313, 21.449], [9.122, 1.611, 19.61], [7.341, 8.091, 21.262], [7.12, 4.756, 18.464], [3.407, 9.333, 17.176], [3.665, 8.097, 19.117], [5.296, 9.352, 19.096], [2.09, 1.66, 19.612], [2.058, 9.429, 19.464], [0.343, 4.09, 22.837], [9.559, 7.778, 15.182], [9.091, 2.796, 23.209], [9.257, 4.164, 19.443], [2.092, 1.427, 21.731], [5.695, 1.995, 19.536], [5.591, 8.049, 23.217], [3.843, 4.089, 22.834], [5.765, 8.852, 16.012], [5.594, 1.426, 21.731], [2.153, 4.101, 18.779], [1.986, 6.889, 19.615], [3.649, 6.692, 17.585], [3.841, 2.838, 21.248], [9.123, 0.424, 17.754], [4.692, 4.121, 17.84], [2.096, 5.236, 23.268], [3.842, 0.311, 21.446], [9.092, 6.682, 21.749], [2.091, 2.796, 23.202], [8.285, 5.451, 16.09], [1.929, 5.443, 17.215], [9.092, 10.493, 23.265], [0.343, 5.566, 21.456], [7.256, 8.578, 19.188], [0.341, 9.346, 22.844], [2.063, 0.271, 18.02], [5.478, 6.863, 19.548], [5.592, 2.795, 23.203], [0.335, 2.841, 21.25], [8.984, 5.635, 18.018], [5.593, 5.235, 23.267], [10.817, 8.155, 19.202], [0.333, 8.093, 21.262], [9.09, 8.05, 23.224], [0.454, 1.483, 17.682], [7.341, 2.839, 21.249], [2.755, 4.386, 15.772], [9.092, 1.429, 21.734], [7.531, 2.924, 19.137], [5.594, 6.678, 21.745], [7.344, 4.088, 22.837], [9.157, 9.426, 19.214], [7.215, 10.266, 17.938], [1.096, 9.637, 14.922], [5.322, 10.384, 17.207], [3.842, 9.344, 22.84], [7.344, 5.564, 21.454], [2.093, 10.491, 23.262], [0.387, 3.03, 19.041], [5.591, 10.491, 23.263], [2.09, 8.05, 23.216], [9.094, 5.237, 23.269], [5.587, 5.856, 17.749], [3.859, 2.811, 19.046], [7.342, 9.344, 22.843], [3.758, 1.332, 17.677], [2.092, 6.679, 21.745], [7.343, 0.311, 21.449], [3.84, 8.089, 21.26], [9.115, 6.934, 19.634], [10.458, 4.615, 14.384], [10.728, 6.884, 17.535], [10.555, 4.3, 17.293], [10.293, 0.287, 14.66], [4.927, 4.442, 14.523], [7.378, 7.435, 15.419], [1.834, 7.108, 15.587], [5.614, 1.095, 15.664], [5.447, 6.206, 15.639], [7.38, 7.279, 17.661], [9.904, 6.462, 13.481], [2.627, 1.809, 12.181], [0.537, 8.237, 15.996], [8.968, 3.473, 15.591], [8.228, 2.298, 17.34], [8.996, -0.02, 15.778], [6.827, 3.205, 14.765], [0.476, 9.379, 17.416], [1.582, 3.421, 14.222], [3.886, 8.056, 15.322], [7.292, 0.913, 13.531]]}, "notes_on_the_results": {"known_limit": "Where our DFT code holds a lanthanide's 4f shell in the core, it uses pslibrary's PAW files with an added f projector. That projector was set by agreement with VASP, so a repeat in VASP isn't wholly independent. "}, "run_times": ["melt and quench of 2 cells with the learned potential PET-MAD, 64 runs (165 atoms): 2,125 to 6,753 s each on 4 vCPUs (AMD EPYC, Intel Xeon).", "r²SCAN relaxation in our DFT code, 128 runs (165 atoms): 125 to 867 s each on 16 vCPUs (AMD EPYC, Intel Xeon).", "HSE06 single point in our DFT code, 4 runs (165 atoms): 452 to 1,089 s each on 16 vCPUs (AMD EPYC, Intel Xeon)."]}